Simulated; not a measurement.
{"formula": "BeCr2PaO6", "space_group": "P1", "property": "refractive index and optical absorption", "method": {"name": "r²SCAN+U by independent particles, moved to HSE06's gap, without excitons, local fields, phonons or spin–orbit coupling", "program": "dft", "known_error": "We have no test on magnets, and in our tests on 54 other crystals with direct gaps over 1.2 eV, it missed the refractive index measured below the gap by 3% on average."}, "notes": ["In a magnet one shift for all transitions is crude, and those within an ion's own shell, which colour many such crystals, are missing. If p, d or f levels of Pa form a band edge, spin–orbit coupling mixes them, which can brighten a weak or forbidden transition, though not one that parity forbids, and can shrink the spread between polarisations. r²SCAN+U misplaces the f levels of Pa, so the transitions from or to them are unreliable.", "Spin–orbit coupling, which is left out, narrows the band gap by an estimated 0.12 eV, and may move the onsets by as much.", "The onsets share the error of HSE06's gap. In our tests on 44 magnetic insulators of 3d metals, HSE06 missed the measured gap, mostly an edge of absorption, by 0.7 eV on average, and was usually too wide.", "The remaining notes are on the crystal's structure and ground state.", "Few compounds of Pa have been made, so a missing competing phase is likelier than usual.", "In our tests on oxides, the gap in r²SCAN with a U missed measured ones by 0.5 eV on average, and was about as often too wide as too narrow.", "With spin–orbit coupling a gap in r²SCAN+U is usually too narrow, so it needn't be nearer the real one than the gap without.", "r²SCAN+U can choose the wrong magnetic order, or give one to a crystal that really has none."], "caution": "The crystal's structure or ground state is in some doubt; see the notes after the results.", "structure": {"cell": {"a": 5.22, "b": 5.045, "c": 5.528, "alpha": 89.72, "beta": 65.63, "gamma": 60.31}, "sites": [["Be", "1a", 0, 0, 0], ["Cr", "1a", 0.5044, 0.7548, 0.2339], ["Cr", "1a", 0.4875, 0.2757, 0.7582], ["Pa", "1a", 0.9224, 0.5412, 0.6146], ["O", "1a", 0.0606, 0.1157, 0.4202], ["O", "1a", 0.3466, 0.6925, 0.9688], ["O", "1a", 0.3784, 0.5165, 0.4839], ["O", "1a", 0.6247, 0.8974, 0.4798], ["O", "1a", 0.7253, 0.9597, 0.9571], ["O", "1a", 0.9541, 0.3347, 0.9737]], "relaxed_in": "r²SCAN+U (U = 1 eV on Cr)", "starting_structure": "a calculated one from the Alexandria database"}, "values": {"refractive_index_at_long_wavelengths": 2.19, "electronic_permittivity": 4.8, "refractive_index_at_589_nm": 2.28, "refractive_index_at_589_nm_by_polarisation": {"at 10° from c": 2.22, "at 47° from b": 2.27, "at 20° from a": 2.36}, "birefringence_at_long_wavelengths": 0.083, "birefringence_at_589_nm": 0.136, "abbe_number": 13, "onset_of_direct_absorption_at_1_per_μm_eV": 2.88, "onset_above_band_gap_eV": 0.08, "onset_of_direct_absorption_at_10_per_μm_eV": 3.26, "direct_absorption_at_589_nm_per_μm": 0, "efficiency_of_an_ideal_solar_cell_0.5_μm_thick_by_direct_absorption_percent": 5.8}, "ground_state": {"method": "r²SCAN+U", "program": "dft", "energy_above_hull_meV_per_atom": 291, "magnetic_order": "antiferromagnetic"}, "notes_on_the_results": {"notes": ["Every transition is moved up by 1.39 eV, which makes the least direct gap 2.88 eV, as in HSE06. The band gap in HSE06 is 2.80 eV, and without phonons nothing is absorbed between the two.", "The transition across r²SCAN+U's least direct gap is weak: its Kane energy 2|p|²/m is 0.01 eV, as a mean over polarisations. No transition at that point up to 3.0 eV higher has a mean Kane energy of 1 eV.", "Some polarisation reaches 1 per μm at 2.88 eV, and at 3.05 eV all of them do, a spread of 0.17 eV. The first polarisation lies at 32° from a and the last at 44° from b, 89° apart.", "Up to 10 eV, the mean ε₂, smoothed by 0.1 eV, has peaks of 1.6 at 3.3 eV and 4.8 at 8.3 eV.", "Sunlight (AM1.5G) offers 3.1 mA/cm² above the band gap of 2.80 eV, of which a film 500 nm thick on a mirror, with no reflection at its front, absorbs 2.5 by direct transitions. With only the radiative loss of a perfect absorber with that gap, a film's efficiency would be 5.8%.", "The remaining notes are on the crystal's structure and ground state.", "The lowest calculated mixture of competing phases rests on the fitted energy of Cr, with which that metal's compounds are usually off by 0.1 eV for each of its atoms, and seldom by over 0.3. Alloys and other metal-rich compounds of Cr are left out in r²SCAN+U, and one of them might lower the mixture."]}, "run_times": {"this_property": ["HSE06 single point with band energies (20 atoms, 32 k-points, bands at 1 k-point, spin-polarised): 2.7 min on 16 vCPUs (AMD EPYC).", "r²SCAN+U single point with independent-particle optics, 2 runs (20 atoms, 196 k-points, spin-polarised): 3.4 min (1 k-point for the optics, 69 empty bands) and 29 min (97 empty bands, k·p interpolation between the k-points) on 16 vCPUs (Intel Xeon).", "Together these used 9.3 vCPU-hours."]}}